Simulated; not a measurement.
{"formula": "C8H9BCuF6N4", "space_group": "P4/nbm", "property": "magnetic ordering temperature, exchange couplings and magnons", "method": {"name": "r²SCAN+rVV10 fit to collinear orders' energies, with a classical Monte Carlo", "program": "The DFT code and UppASD 6.0.2", "known_error": "Our tests had too few crystals with such spins to give its error."}, "notes": ["These values belong to the calculated collinear order, which may well not be the real one, and another order would have others.", "The couplings are from the energies of collinear orders, with the relaxed crystal held. 9 runs were made, in cells of up to 116 atoms. The k-meshes have 8 to 16 points.", "This fit gave KCuF₃ five times its measured temperature, so with spins on Cu its temperatures may be far too high.", "The model leaves out anisotropy, which can hold a collinear order against a small gain.", "The Curie–Weiss temperature is much rougher than an ordering temperature, and can have the wrong sign where couplings compete.", "A coupling's neighbours are the number of such pairs that an atom of its first site has, on average.", "With the same couplings, quantum spins S would have mean-field and Curie–Weiss temperatures (S + 1)/S times as large as these classical ones.", "The remaining notes are on the crystal's structure and ground state.", "Without a U, the gap in r²SCAN+rVV10 of a compound with moments on an open d shell can be several times too narrow.", "r²SCAN+rVV10 can choose the wrong magnetic order, or give one to a crystal that really has none."], "caution": "Some of these results are doubtful; see the notes after them.", "values": {"neel_temperature_K": null, "mean_field_temperature_K": null, "curie_weiss_temperature_K": -13, "model_keeps_the_order": false, "magnon_bandwidth_meV": null, "mean_spins_with_what_they_induce_μB": {"Cu": 1.0}, "chief_couplings": [{"pair": "Cu–Cu", "distance_Å": 6.6, "neighbours": 2, "spins": "parallel", "J_meV": -0.01}, {"pair": "Cu–Cu", "distance_Å": 6.75, "neighbours": 4, "spins": "opposed", "J_meV": -0.83}]}, "structure": {"origin_choice": 2, "cell": {"a": 9.549, "c": 6.597}, "sites": [["Cu", "2a", 0.25, 0.25, 0], ["B", "2d", 0.75, 0.25, 0.5], ["C", "16n", 0.0087, 0.0938, 0.1512], ["N", "8i", 0.1013, 0.1013, 0], ["H", "2b", 0.25, 0.25, 0.5], ["H", "16n", 0.0167, 0.1698, 0.2723], ["F", "4g", 0.25, 0.25, 0.3298], ["F", "8m", 0.1646, 0.8354, 0.3781]], "relaxed_in": "r²SCAN+rVV10", "starting_structure": "a measured one from the Crystallography Open Database"}, "ground_state": {"method": "r²SCAN+rVV10", "program": "dft", "energy_above_hull_meV_per_atom": 228, "magnetic_order": "antiferromagnetic"}, "notes_on_the_results": {"notes": ["They are fitted to E = −Σ J e·e over pairs of unit vectors, so a positive J favours parallel spins. There are 2 couplings, out to 6.8 Å, which take in those of longer bonds. The fit misses the energies by 0.01 meV per spin, where those energies span 3.3 meV per spin.", "All of one atom's couplings add up to: Cu +3.29 meV. In such a sum each counts as positive where it favours this order. In the model, parallel spins lie 3.3 meV per spin above this order, with the structure held.", "Cooled in UppASD, the model ends in another collinear order, 0.02 meV per spin below this order. That gain is 1.3% of the cooled state's energy. In that state the Cu–Cu pairs at 6.60 Å that are parallel in this order have a mean cosine of −1.00.", "In a classical Monte Carlo (UppASD) the cooled state orders at 6.5 K, against 13 K in mean field. Since that state isn't the collinear order that was calculated, neither of its temperatures is given as a value. In one direction its order has next to no stiffness, since its layers or chains are hardly coupled or since couplings cancel, and a lone layer or chain of such spins never quite orders. So the Monte Carlo's figure is only an estimate: the temperature at which the order spreads across the finite sample that was simulated, or across one of its layers. Whether and where the real crystal orders would depend on its anisotropy and on quantum fluctuations, which are left out."]}, "run_times": {"this_property": ["r²SCAN+rVV10 single point, 9 runs (spin-polarised): from 17 s (58 atoms, 16 k-points) to 44 s (116 atoms, 8 k-points) on 16 vCPUs, summing to 3.6 min.", "UppASD, classical Heisenberg Monte Carlo temperature scan with the model's ground state (2 spins and 6 couplings per cell, supercells of some thousands of spins): 27 s on 16 vCPUs (Intel Xeon).", "Together these used 65 vCPU-minutes."]}}